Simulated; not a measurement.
{"formula": "Rb3Gd(PO4)2", "space_group": "P-3m1", "property": "magnetic ordering temperature, exchange couplings and magnons", "method": {"name": "r²SCAN fit to collinear orders' energies, with a classical Monte Carlo", "program": "The DFT code and UppASD 6.0.2", "known_error": "Our tests had too few crystals with such spins to give its error."}, "notes": ["These values belong to the calculated collinear order, which may well not be the real one, and another order would have others.", "The couplings are from the energies of collinear orders, with the relaxed crystal held. 6 runs were made, in cells of up to 28 atoms. The k-meshes have 24 to 36 points.", "The model leaves out anisotropy, which can hold a collinear order against a small gain.", "The Curie–Weiss temperature is much rougher than an ordering temperature, and can have the wrong sign where couplings compete.", "A coupling's neighbours are the number of such pairs that an atom of its first site has, on average.", "With the same couplings, quantum spins S would have mean-field and Curie–Weiss temperatures (S + 1)/S times as large as these classical ones.", "The model leaves out the spins' dipolar energy, which matters where they order at a few kelvin.", "The remaining notes are on the crystal's structure and ground state.", "The gap in r²SCAN is typically 20 to 30% too narrow, by our tests.", "r²SCAN can choose the wrong magnetic order, or give one to a crystal that really has none."], "caution": "Some of these results are doubtful; see the notes after them.", "values": {"curie_temperature_K": null, "mean_field_temperature_K": null, "curie_weiss_temperature_K": -0.37, "model_keeps_the_order": false, "magnon_bandwidth_meV": null, "mean_spins_with_what_they_induce_μB": {"Gd": 7.0}, "chief_couplings": [{"pair": "Gd–Gd", "distance_Å": 5.75, "neighbours": 6, "J_meV": -0.02}]}, "structure": {"cell": {"a": 5.752, "c": 8.078}, "sites": [["Rb", "1a", 0, 0, 0], ["Rb", "2d", "1/3", "2/3", 0.2536], ["Gd", "1b", 0, 0, 0.5], ["P", "2d", "1/3", "2/3", 0.7309], ["O", "2d", "1/3", "2/3", 0.9181], ["O", "6i", 0.1871, 0.8129, 0.6635]], "relaxed_in": "r²SCAN", "starting_structure": "a calculated one, made by putting other elements into a structure from the Materials Project or the Crystallography Open Database and relaxing it with the learned potential PET-OMat"}, "ground_state": {"method": "r²SCAN", "program": "dft", "energy_above_hull_meV_per_atom": 0, "magnetic_order": "ferromagnetic", "kind_of_order_is_decided_in_this_method": false}, "notes_on_the_results": {"notes": ["They are fitted to E = −Σ J e·e over pairs of unit vectors, so a positive J favours parallel spins. There are 2 couplings, out to 8.1 Å, which take in those of longer bonds. Of the couplings, 1 is too small to tell from none, and taken as none. The fit misses the energies by 0.00 meV per spin, where those energies span 0.06 meV per spin. One of the orders lies 0.06 meV per spin below the calculated order.", "All of one atom's couplings add up to: Gd −0.09 meV.", "Cooled in UppASD, the model ends in a spiral or canted state, 0.07 meV per spin below this order. In that state the Gd–Gd pairs at 5.75 Å that are parallel in this order have a mean cosine of −0.50.", "In a classical Monte Carlo (UppASD) the cooled state orders at 0.06 K, against 0.18 K in mean field. Since that state isn't the collinear order that was calculated, neither of its temperatures is given as a value. In one direction its order has next to no stiffness, since its layers or chains are hardly coupled or since couplings cancel, and a lone layer or chain of such spins never quite orders. So the Monte Carlo's figure is only an estimate: the temperature at which the order spreads across the finite sample that was simulated, or across one of its layers. Whether and where the real crystal orders would depend on its anisotropy and on quantum fluctuations, which are left out.", "The remaining notes are on the crystal's structure and ground state.", "The magnetic order is undecided, since the lowest states are too close to rank with confidence."]}, "run_times": {"this_property": ["r²SCAN single point, 4 runs (28 atoms, 24 k-points, spin-polarised): 5 to 23 s each on 16 vCPUs, summing to 44 s.", "r²SCAN single point, 2 runs (28 atoms, 36 k-points, spin-polarised): 15 to 18 s each on 4 vCPUs (AMD EPYC).", "UppASD, classical Heisenberg Monte Carlo temperature scan with the model's ground state (1 spin and 3 couplings per cell, supercells of some thousands of spins): 51 s on 16 vCPUs (AMD EPYC).", "Together these used 28 vCPU-minutes."]}}